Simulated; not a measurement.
{"formula": "ErCrTeO6", "space_group": "P-31c", "property": "lattice thermal conductivity", "of": {"temperature_K": 300}, "method": {"name": "the phonons' Boltzmann equation with three-phonon, four-phonon and isotope scattering but none by spins, and wave-like tunnelling between branches, on forces from r²SCAN+U", "program": "Our DFT code, phono3py 4.13 and FourPhonon 1.3, with our own scripts for the force constants", "known_error": "In our test of r²SCAN near 300 K on 44 crystals that are bonded in three dimensions, it lay typically 13% above single crystals' measured values and 50% above polycrystals', and one in ten was off by a factor of 2. None of those was a metal or a magnet, or held hydrogen."}, "notes": ["The conductivity is a mean over directions, for the perfect lattice as it is at 0 K, whether or not that survives to this temperature.", "The force constants were fitted to the forces in 40 randomly displaced supercells, with Born charges found by perturbation theory in our DFT code with PBEsol+U, on the crystal as relaxed in that, with a U of 2.8 eV on Cr.", "The strongest bonds set the cubic forces' share, which says little of a loosely held atom.", "The carriers' medians are weighted by the heat that each mode carries, and that of the free path needn't be the product of the other two. These medians follow whichever modes still carry the heat, so more scattering can raise them.", "Branches are counted from the lowest at each wavevector.", "The phonons' mesh has 405 wavevectors, and a listed mode's share of the heat is that of all its equivalent wavevectors together. The modes nearest Γ also stand for the longer waves that the mesh misses, so their shares, and those of the lowest frequencies, depend on the mesh.", "Tunnelling between branches is in the conductivity, and is left out of the shares of the heat and of the medians.", "The crystal is taken as perfectly ordered, and any mixing of its elements on one kind of site, as in a solid solution, would usually lower the conductivity, and greatly if their masses differ widely.", "The 4f levels of Er, which scatter phonons and hold heat in a real crystal, are left out.", "The heat capacity and the diffusivity too are the vibrations' alone.", "Wavevectors q are in the reciprocal axes of the conventional cell.", "Our tests of these vibrations against measurement had no crystal with a partly filled 4f shell in the core.", "The values leave out spin–orbit coupling.", "The remaining notes are on the crystal's structure and ground state.", "Er is calculated as trivalent, with its 4f electrons held in the core, so their moment and levels are left out. Its PAW file is pslibrary's, regenerated with an added f projector that was set by agreement with VASP.", "In our tests on oxides, the gap in r²SCAN with a U missed measured ones by 0.5 eV on average, and was about as often too wide as too narrow.", "The ground state's values with spin–orbit coupling are our DFT code's without it, plus the changes that VASP finds in r²SCAN+U, since our DFT code can't add it with our PAW files that hold 4f electrons in the core.", "r²SCAN+U can choose the wrong magnetic order, or give one to a crystal that really has none."], "caution": "The crystal's structure or ground state is in some doubt; see the notes after the results.", "values": {"conductivity_W_per_m_K": 13, "conductivity_by_axis_W_per_m_K": {"a": 13, "b": 13, "c": 11}, "isotopically_pure_conductivity_W_per_m_K": 13, "conductivity_in_100_nm_grains_W_per_m_K": 7.5, "conductivity_by_axis_within_one_100_nm_grain_W_per_m_K": {"a": 7.9, "b": 7.9, "c": 6.5}, "frequency_below_which_heat_is_carried_in_100_nm_grains_cm-1": {"50%": 91, "90%": 309}, "percent_of_heat_by_the_lowest_three_branches_in_100_nm_grains": 51, "lattice_thermal_diffusivity_mm2_per_s": 5.0, "isochoric_heat_capacity_MJ_per_m3_K": 2.5, "heat_carriers": {"median_free_path_nm": 63, "median_speed_km_per_s": 3.0, "median_lifetime_ps": 19, "percent_of_heat_capacity_that_carries_half_the_heat": 1.2}, "frequency_below_which_heat_is_carried_cm-1": {"50%": 70, "90%": 206}, "percent_of_heat_by_frequency_cm-1": {"0 to 50": 21, "50 to 100": 51, "100 to 150": 13, "150 to 200": 4, "200 to 250": 2, "250 to 300": 2, "300 to 350": 3, "over 350": 3}, "percent_of_heat_by_branch": {"1": 23, "2": 18, "3": 25, "4": 6, "5": 6, "6": 2, "7 to 54": 20}, "modes_that_carry_the_most_heat": [{"branch": 3, "at": "q = (1/9, 0, 0)", "equivalent_wavevectors": 6, "frequency_cm-1": 56, "speed_km_per_s": 6.4, "lifetime_ps": 42, "percent_of_heat": 7.5}, {"branch": 3, "at": "q = (1/9, 0, 1/5)", "equivalent_wavevectors": 12, "frequency_cm-1": 69, "speed_km_per_s": 6.0, "lifetime_ps": 22, "percent_of_heat": 5.6}, {"branch": 1, "at": "q = (1/9, 0, 1/5)", "equivalent_wavevectors": 12, "frequency_cm-1": 35, "speed_km_per_s": 3.1, "lifetime_ps": 79, "percent_of_heat": 5.5}, {"branch": 3, "at": "q = (0, 0, 1/5)", "equivalent_wavevectors": 2, "frequency_cm-1": 38, "speed_km_per_s": 5.4, "lifetime_ps": 110, "percent_of_heat": 4.1}, {"branch": 2, "at": "q = (1/9, 0, 1/5)", "equivalent_wavevectors": 12, "frequency_cm-1": 38, "speed_km_per_s": 3.7, "lifetime_ps": 34, "percent_of_heat": 3.2}, {"branch": 1, "at": "q = (1/9, 0, 0)", "equivalent_wavevectors": 6, "frequency_cm-1": 26, "speed_km_per_s": 3.1, "lifetime_ps": 70, "percent_of_heat": 2.9}, {"branch": 1, "at": "q = (1/9, 0, 2/5)", "equivalent_wavevectors": 12, "frequency_cm-1": 49, "speed_km_per_s": 2.7, "lifetime_ps": 47, "percent_of_heat": 2.0}, {"branch": 5, "at": "q = (1/9, 0, 2/5)", "equivalent_wavevectors": 12, "frequency_cm-1": 93, "speed_km_per_s": 5.1, "lifetime_ps": 13, "percent_of_heat": 1.9}], "heat_capacity_weighted_anharmonic_linewidth_percent_of_frequency": 0.75, "cubic_forces_at_classical_thermal_displacements_percent_of_harmonic": 13, "four_phonon_percent_of_heat_carrying_phonons_scattering": 4, "tunnelling_percent_of_conductivity": 2}, "structure": {"cell": {"a": 5.108, "c": 9.597}, "sites": [["Er", "2b", 0, 0, 0], ["Cr", "2c", "1/3", "2/3", 0.25], ["Te", "2d", "2/3", "1/3", 0.25], ["O", "12i", 0.009, 0.3633, 0.639]], "relaxed_in": "r²SCAN+U (U = 1 eV on Cr)", "starting_structure": "a calculated one from the Materials Project"}, "ground_state": {"method": "r²SCAN+U", "program": "our DFT code", "energy_above_hull_meV_per_atom": 0, "magnetic_order_without_4f_moments": "antiferromagnetic"}, "notes_on_the_results": {"notes": ["The forces are those of the antiferromagnetic state that was calculated, at 0 K. Its spins then have less symmetry than the crystal, so the fit averages the force constants over their domains, and misses the harmonic forces by 0.9%. Heat that the spins carry is left out, and so is their scattering of phonons. That scattering would lower the lattice's part, above all where the spins are disordered. In our test at 300 K, MnF₂, MnO and MnTe, and NiO and Fe₂O₃ with a U, came out at 0.7 to 1.4 times their measured conductivities, but Cr₂O₃ at 3.4 times.", "The conductivity would be 4% higher without four-phonon scattering, and unchanged in the relaxation-time approximation.", "Our own correction for the longest sound waves, which phono3py's mesh samples poorly, gives 13% of the conductivity.", "The grains' walls are taken to scatter every phonon. The conductivity in grains includes 0.29 W/(m K) of tunnelling, which was calculated again with the walls' scattering added to the modes' widths. The values by axis within one grain include tunnelling.", "By the fitted force constants, the lowest optical mode at Γ is 108 cm⁻¹, moving the atoms mostly perpendicular to c, with 98% of its kinetic energy on Er; and the lowest mode of the waves that double the cell, at M, is 59 cm⁻¹, moving the atoms mostly perpendicular to c, with 66% of its kinetic energy on Er and 19% on Te. A mode can be low because its atoms are heavy, so these shares needn't show which atom is held most loosely.", "A separate calculation of its harmonic spectrum, by frozen waves, found no imaginary mode at its own wavevectors.", "The remaining notes are on the crystal's structure and ground state.", "Learned potentials relaxed some other structures of this formula and put them higher, and DFT didn't calculate them, so one may still be lower."]}, "run_times": {"this_property": ["Drawing of randomly displaced supercells: 3 s on 4 vCPUs (AMD EPYC).", "Our DFT code, r²SCAN+U single point, 44 runs (spin-polarised): from 27 s (180 atoms, 1 k-point) to 1.9 min (180 atoms, 4 k-points) on 16 vCPUs, summing to 40 min.", "Our DFT code, PBEsol+U single point (36 atoms, 24 k-points, spin-polarised): 61 s on 4 vCPUs (AMD EPYC).", "Our DFT code, PBEsol+U single point (36 atoms, 90 k-points, spin-polarised): 44 s on 16 vCPUs (AMD EPYC).", "Our DFT code, PBEsol+U relaxation (36 atoms, 24 k-points, spin-polarised, 5 steps): 69 s on 16 vCPUs (AMD EPYC).", "Our DFT code, PBEsol+U single point with band energies, 3 runs (36 atoms, 90 k-points, spin-polarised): from 35 s (bands at 10 k-points) to 63 s (bands at 47 k-points) on 16 vCPUs (AMD EPYC), summing to 2.4 min.", "Our DFT code, PBEsol+U DFPT permittivity and Born charges with their ground state (36 atoms, 45 k-points, 96-point k-mesh for the field's response in a reduced basis, spin-polarised): 11 min on 16 vCPUs (AMD EPYC).", "phono3py and FourPhonon, phonon Boltzmann transport with three-phonon scattering and randomly sampled four-phonon processes, after a fit of force constants to given forces (18 atoms, 405 three-phonon q-points): 4.8 min on 16 vCPUs (AMD EPYC).", "Together these used 16 vCPU-hours."]}}